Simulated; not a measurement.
{"material": "amorphous Nb₀.₆Hf₀.₄O₁.₄N₀.₆ on 4H-SiC", "family": "amorphous insulators on GaN and silicon carbide", "design": {"channel": "4H-SiC", "host": "Nb", "guest": "Hf", "share": 0.4, "nitrogen": 0.3}, "what": "one cell of amorphous Nb₀.₆Hf₀.₄O₁.₄N₀.₆", "formula": "Hf14Nb21N21O49", "method": "Quenched from the melt with the learned potential PET-MAD, which also gave the vibrations, and relaxed with its cell in r²SCAN (our DFT code). The gap with vibrations is from one snapshot, so its difference from the gap at rest is noisy. A gap is at Γ. It passes over one filled level for every 20 anions, and up to as many empty ones that are spread over fewer than ten atoms. Our DFT code is version 0.2.0, and VASP is version 6.6.1, in our patched build r10. PET-MAD gives forces in two ways, as the gradient of its energy and by a quicker direct prediction, which needn't agree with it. This cell was quenched with the gradient, and the glasses in the method's own check against measurements with the direct forces. The optical permittivity is from r²SCAN in VASP.", "check_against_measurements": {"summary": "Barriers for holes were compared with 18 photoemission values from three groups, mostly of simple oxides on GaN. A change of insulator within one group's values was 0.63 eV off, against 1.03 eV for predicting no change, but among the metal oxides alone it was hardly better than predicting no change. Barriers for electrons failed the same check (1.6 eV off, no better than no change), and oxynitrides, the interface's own dipole and the other properties are unchecked.", "properties": {"barrier for holes": {"bar": "missed, with an error in a change of 0.63 eV, where 0.5 was allowed and predicting no change gives 1.03", "least_change_taken_as_resolved": "0.65 eV"}}, "failed": {"barrier for electrons": "an error in a change of 1.63 eV, against a bar of 0.50 and 1.60 for predicting no change"}}, "known_limit": "Against 12 measured cases on GaN and SiC, ten of this method's conduction edges were within about 0.8 eV, as often high as low. MgO's was about 3 eV too low, and that of an oxide of Al and Ti 1.5 eV too high. So a change in the barrier for electrons between insulators was no better than predicting none.", "caveats": ["By our own rule, a cell is partly crystallised if its cations' strongest Bragg peak is over half a perfect crystal's. Glassy ones have 0.15 to 0.4 of it, and some lie between.", "The hybrid's gaps of these glasses can miss those of real films by about 2 eV either way. Silica's is 9.9 eV against a measured 8.9 (Afanas'ev and Stesmans, 2000), and MgO's barriers on GaN are 2.3 eV for holes and 0.1 for electrons, against a measured 1.2 and 2.8 (Supardan and colleagues, 2019)."], "quench_ps": 13.8, "partly_crystallised": false, "density_g_cm3": 6.457, "optical_permittivity_zz": 5.77, "gap_ev": {"r2scan": 2.634, "hse06": 3.454, "dielectric_dependent_pbe0": 3.615, "dielectric_dependent_pbe0_with_vibrations": 3.139}, "cations": {"Hf": {"anions_around": 6.5, "median_bond_angstrom": 2.129}, "Nb": {"anions_around": 5.524, "median_bond_angstrom": 2.005}}, "largest_force_left_ev_angstrom": 0.048, "structure_from_learned_potential": {"lattice_angstrom": [[11.257, 0.0, 0.0], [0.0, 11.257, 0.0], [0.0, 0.0, 11.257]], "sites_fractional": [["O", 0.1846, 0.8942, 0.6277], ["O", 0.8959, 0.5109, 0.6102], ["O", 0.4085, 0.8238, 0.7947], ["O", 0.5999, 0.7177, 0.1321], ["O", 0.5656, 0.8513, 0.5776], ["O", 0.6894, 0.4666, 0.525], ["Hf", 0.7946, 0.2709, 0.333], ["Nb", 0.73, 0.9995, 0.8039], ["Nb", 0.5726, 0.3757, 0.1403], ["Hf", 0.3444, 0.9347, 0.1651], ["Hf", 0.1866, 0.7008, 0.2608], ["Hf", 0.4435, 0.6123, 0.0869], ["Nb", 0.8232, 0.1066, 0.1066], ["N", 0.6972, 0.2064, 0.1509], ["O", 0.731, 0.4346, 0.0892], ["O", 0.8121, 0.7993, 0.0857], ["Nb", 0.0789, 0.8793, 0.7573], ["N", 0.1962, 0.3968, 0.973], ["O", 0.7964, 0.8105, 0.4213], ["Nb", 0.9713, 0.8053, 0.4669], ["O", 0.4049, 0.0447, 0.3041], ["O", 0.9841, 0.4806, 0.1025], ["Nb", 0.2495, 0.2169, 0.9839], ["Hf", 0.5564, 0.7474, 0.7278], ["O", 0.3018, 0.4665, 0.7459], ["O", 0.3732, 0.7338, 0.5539], ["N", 0.1821, 0.706, 0.7574], ["O", 0.9939, 0.0285, 0.7252], ["O", 0.6777, 0.1235, 0.3882], ["O", 0.7697, 0.4122, 0.8011], ["Nb", 0.6269, 0.0098, 0.508], ["Nb", 0.1628, 0.4489, 0.1301], ["O", 0.1159, 0.339, 0.5514], ["Nb", 0.2149, 0.7215, 0.5888], ["O", 0.6441, 0.3625, 0.3276], ["O", 0.9015, 0.4154, 0.3473], ["N", 0.9412, 0.6377, 0.4266], ["O", 0.7379, 0.6869, 0.6659], ["Hf", 0.0261, 0.8123, 0.0401], ["O", 0.3346, 0.6045, 0.9228], ["O", 0.9934, 0.5117, 0.8342], ["N", 0.9259, 0.1751, 0.2364], ["O", 0.5166, 0.9792, 0.1135], ["Nb", 0.2819, 0.3686, 0.5589], ["O", 0.2862, 0.0845, 0.0903], ["O", 0.3742, 0.7931, 0.0473], ["N", 0.1597, 0.8977, 0.9092], ["Hf", 0.7162, 0.8042, 0.2502], ["N", 0.8003, 0.618, 0.92], ["N", 0.2739, 0.5709, 0.1607], ["Hf", 0.4883, 0.193, 0.7342], ["N", 0.591, 0.6587, 0.4143], ["O", 0.1317, 0.6732, 0.9841], ["Nb", 0.0256, 0.0438, 0.2778], ["N", 0.9771, 0.772, 0.628], ["O", 0.101, 0.5233, 0.3091], ["O", 0.2143, 0.2914, 0.172], ["N", 0.3161, 0.2908, 0.4102], ["N", 0.9705, 0.9913, 0.4342], ["N", 0.0068, 0.715, 0.1999], ["Hf", 0.0222, 0.4746, 0.4778], ["N", 0.5983, 0.0766, 0.8275], ["N", 0.49, 0.4455, 0.011], ["O", 0.5051, 0.0844, 0.5772], ["O", 0.1736, 0.5607, 0.5447], ["O", 0.1798, 0.8541, 0.164], ["Nb", 0.5736, 0.0821, 0.2271], ["Nb", 0.5453, 0.4865, 0.3982], ["Nb", 0.9282, 0.5767, 0.2466], ["Nb", 0.2864, 0.781, 0.8993], ["N", 0.759, 0.0153, 0.6247], ["O", 0.954, 0.7925, 0.8599], ["Hf", 0.1689, 0.539, 0.8562], ["Nb", 0.6978, 0.7274, 0.9804], ["N", 0.843, 0.0506, 0.9304], ["Hf", 0.8937, 0.6463, 0.759], ["O", 0.5513, 0.6522, 0.9101], ["Hf", 0.7681, 0.63, 0.4982], ["O", 0.8509, 0.2516, 0.5042], ["N", 0.4756, 0.2315, 0.1946], ["O", 0.1418, 0.7721, 0.4262], ["Hf", 0.8535, 0.4451, 0.9668], ["O", 0.9784, 0.9718, 0.1311], ["O", 0.6475, 0.2573, 0.6465], ["Nb", 0.9582, 0.1652, 0.8627], ["N", 0.4995, 0.5077, 0.2373], ["O", 0.1785, 0.088, 0.3036], ["O", 0.5136, 0.5832, 0.6992], ["O", 0.5185, 0.3551, 0.7936], ["O", 0.8979, 0.2679, 0.9828], ["O", 0.9026, 0.2369, 0.7149], ["Nb", 0.4541, 0.4975, 0.8307], ["O", 0.4155, 0.4739, 0.4974], ["O", 0.7403, 0.9849, 0.1937], ["O", 0.6776, 0.8367, 0.8452], ["Nb", 0.4854, 0.7863, 0.4232], ["Nb", 0.771, 0.3572, 0.6473], ["Hf", 0.912, 0.0965, 0.5768], ["N", 0.1157, 0.1587, 0.9069], ["N", 0.5822, 0.9094, 0.3521], ["O", 0.7718, 0.6277, 0.2719], ["O", 0.3624, 0.7824, 0.3007], ["O", 0.3393, 0.2471, 0.6465], ["O", 0.3683, 0.1922, 0.8774], ["Nb", 0.3225, 0.2004, 0.2786]]}, "structure_after_r2scan": {"lattice_angstrom": [[11.334, 0.226, 0.113], [0.226, 11.338, 0.036], [0.113, 0.036, 11.068]], "sites_fractional": [["O", 0.1281, 0.8551, 0.5781], ["O", 0.8934, 0.5039, 0.605], ["O", 0.3919, 0.8322, 0.8066], ["O", 0.5966, 0.7281, 0.1361], ["O", 0.5619, 0.8588, 0.5832], ["O", 0.6924, 0.4697, 0.525], ["Hf", 0.7967, 0.2719, 0.3242], ["Nb", 0.7357, 0.9943, 0.8064], ["Nb", 0.5743, 0.3759, 0.1462], ["Hf", 0.3563, 0.9495, 0.1699], ["Hf", 0.1996, 0.7339, 0.2343], ["Hf", 0.4433, 0.6166, 0.0944], ["Nb", 0.8369, 0.1069, 0.102], ["N", 0.7023, 0.203, 0.1552], ["O", 0.7363, 0.4202, 0.0979], ["O", 0.8095, 0.8014, 0.076], ["Nb", 0.0552, 0.8474, 0.7436], ["N", 0.194, 0.3998, 0.9726], ["O", 0.8073, 0.8059, 0.4157], ["Nb", 0.9817, 0.7941, 0.4661], ["O", 0.4059, 0.0493, 0.3136], ["O", 0.9852, 0.4818, 0.0999], ["Nb", 0.2492, 0.2262, 0.9847], ["Hf", 0.5447, 0.7564, 0.7344], ["O", 0.3005, 0.4736, 0.7475], ["O", 0.3723, 0.7439, 0.5517], ["N", 0.1802, 0.7121, 0.747], ["O", 0.0074, 0.0195, 0.709], ["O", 0.6802, 0.124, 0.3906], ["O", 0.7815, 0.4168, 0.7972], ["Nb", 0.6303, 0.0126, 0.5139], ["Nb", 0.169, 0.4565, 0.1403], ["O", 0.1227, 0.3293, 0.5526], ["Nb", 0.2201, 0.699, 0.573], ["O", 0.6369, 0.3575, 0.3348], ["O", 0.8873, 0.4185, 0.3432], ["N", 0.9523, 0.6261, 0.4208], ["O", 0.7197, 0.6755, 0.6691], ["Hf", 0.9889, 0.8169, 0.0269], ["O", 0.3268, 0.612, 0.9248], ["O", 0.9942, 0.5097, 0.8364], ["N", 0.9303, 0.1666, 0.2304], ["O", 0.5222, 0.9837, 0.1141], ["Nb", 0.2838, 0.3727, 0.5633], ["O", 0.2847, 0.0929, 0.099], ["O", 0.329, 0.7955, 0.0686], ["N", 0.1275, 0.8936, 0.8964], ["Hf", 0.7203, 0.8129, 0.2508], ["N", 0.7876, 0.6044, 0.9317], ["N", 0.2749, 0.5759, 0.1671], ["Hf", 0.4973, 0.2007, 0.7423], ["N", 0.5985, 0.6626, 0.416], ["O", 0.1223, 0.6814, 0.9818], ["Nb", 0.0501, 0.0378, 0.277], ["N", 0.942, 0.7486, 0.6234], ["O", 0.0957, 0.4791, 0.3038], ["O", 0.2333, 0.3012, 0.1684], ["N", 0.3328, 0.3018, 0.4137], ["N", 0.9785, 0.9809, 0.4242], ["N", 0.0197, 0.7205, 0.1925], ["Hf", 0.0191, 0.4521, 0.4701], ["N", 0.6142, 0.0888, 0.8399], ["N", 0.4926, 0.4545, 0.015], ["O", 0.509, 0.0909, 0.5874], ["O", 0.1739, 0.5421, 0.5462], ["O", 0.1803, 0.9139, 0.2254], ["Nb", 0.5841, 0.0845, 0.2286], ["Nb", 0.5486, 0.4904, 0.4067], ["Nb", 0.9368, 0.5849, 0.2459], ["Nb", 0.263, 0.7853, 0.9024], ["N", 0.7664, 0.0132, 0.6229], ["O", 0.9319, 0.7774, 0.8492], ["Hf", 0.1653, 0.54, 0.8604], ["Nb", 0.6889, 0.7243, 0.982], ["N", 0.8616, 0.0307, 0.9224], ["Hf", 0.8725, 0.6227, 0.7592], ["O", 0.5408, 0.6623, 0.9169], ["Hf", 0.774, 0.6322, 0.4995], ["O", 0.8591, 0.2506, 0.4983], ["N", 0.4815, 0.2325, 0.1947], ["O", 0.1518, 0.7315, 0.4077], ["Hf", 0.8607, 0.4316, 0.9752], ["O", 0.9799, 0.9693, 0.1237], ["O", 0.6531, 0.2613, 0.6476], ["Nb", 0.9711, 0.1464, 0.8517], ["N", 0.506, 0.5151, 0.2407], ["O", 0.1664, 0.1331, 0.3265], ["O", 0.5019, 0.5962, 0.703], ["O", 0.5205, 0.3655, 0.7916], ["O", 0.8948, 0.2509, 0.9761], ["O", 0.9059, 0.2278, 0.7122], ["Nb", 0.4497, 0.5054, 0.8339], ["O", 0.4163, 0.4859, 0.5052], ["O", 0.7443, 0.9848, 0.1898], ["O", 0.669, 0.838, 0.8454], ["Nb", 0.4924, 0.7926, 0.4244], ["Nb", 0.7765, 0.3539, 0.6434], ["Hf", 0.9171, 0.0895, 0.5676], ["N", 0.1237, 0.1609, 0.9033], ["N", 0.5899, 0.9155, 0.3557], ["O", 0.7806, 0.6346, 0.2565], ["O", 0.3782, 0.7883, 0.2972], ["O", 0.3466, 0.2558, 0.6566], ["O", 0.3782, 0.1998, 0.8877], ["Nb", 0.3274, 0.2056, 0.2856]]}, "run_times": ["r²SCAN and HSE06 on the channel's crystal in our DFT code (8 atoms): 8 s on 16 vCPUs (Intel Xeon).", "melt and quench of the insulator on the channel with PET-MAD, 10 runs (274 atoms): 1,014 to 1,806 s each on 16 vCPUs (AMD EPYC, Intel Xeon).", "r²SCAN relaxation of the stack in our DFT code, 10 runs (370 atoms): 288 to 657 s each on 16 vCPUs (AMD EPYC, Intel Xeon).", "melt, quench and vibrations of the glass with PET-MAD, on its energy's gradient, 6 runs (105 atoms): 4,438 to 4,588 s each on 4 vCPUs (AMD EPYC).", "r²SCAN relaxation of the glass in our DFT code, 6 runs (105 atoms): 163 to 888 s each on 16 vCPUs (AMD EPYC, Intel Xeon).", "levels of the glass in our DFT code, once with HSE06 and twice with dielectric-dependent PBE0, 6 runs (105 atoms): 333 to 577 s each on 16 vCPUs (AMD EPYC, Intel Xeon)."]}